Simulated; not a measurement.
{"formula": "YbFeB4", "space_group": "Pbam", "property": "orbital make-up of the electronic states", "method": {"name": "r²SCAN, with Löwdin's projections of the states", "program": "our DFT code", "known_error": "In our tests on 61 crystals, our DFT code and VASP agreed within 0.05 eV on a centre and 1 point on a share nine times in ten, but another choice of orbitals often changes a share by 10 to 60% of itself, and typically moves a centre by 0.1 eV, or by 0.3 for an early metal's d and 0.7 for a metal's p."}, "notes": ["Our DFT code projects the states on free atoms' orbitals, made orthogonal by Löwdin's method, and our own script averages over energy, so counts and shares are approximate.", "A shell's centre is the mean energy of the middle 80% of its filled states, over all its element's atoms, and its marks are the means around their 10% and 90% points. Its count includes its share of the bonds, so a formally empty shell has one too.", "Energies are from the Fermi level, and states are counted down to −12 eV, or −17 for Yb 5d and B 2p. A shell may have gaps between its marks, so its centre is a mean and needn't be a level. Weight in a distant band can pull a mark far out, and the centre too.", "Densities of states are of both spins, and are converged to about 5%, except beside narrow peaks and in dips. Those at the Fermi level are averaged over about 0.1 eV, so beside a steep edge they take in its tail.", "The rest of the states lies in shells that aren't named, such as most elements' outer s, or in no orbital, as between the atoms. Most metals' empty p shells aren't projected on, so their neighbours' counts and shares take in part of that weight.", "The d shell of Yb is wide enough to take in part of the neighbours' states, so its weight in the filled states and at the Fermi level can be too high.", "These states are calculated without spin–orbit coupling, which would split Yb 4f.", "The remaining notes are on the crystal's structure and ground state.", "r²SCAN binds trivalent Yb too weakly, by about 0.6 eV for each Yb atom beyond its usual error, and divalent YbCl₂ by 0.4, in our tests against measurement. It also puts Yb's filled 4f levels too high, which narrows the gap of a compound of divalent Yb or closes it.", "r²SCAN can give a metal moments that are too large, or that the real one lacks, and can choose the wrong order."], "caution": "The crystal's structure or ground state is in some doubt; see the notes after the results.", "structure": {"cell": {"a": 5.864, "b": 11.35, "c": 3.307}, "sites": [["Yb", "4g", 0.1273, 0.1503, 0], ["Fe", "4g", 0.1291, 0.4155, 0], ["B", "4h", 0.0251, 0.6913, 0.5], ["B", "4h", 0.1133, 0.5471, 0.5], ["B", "4h", 0.1376, 0.9679, 0.5], ["B", "4h", 0.2185, 0.816, 0.5]], "relaxed_in": "r²SCAN", "starting_structure": "a calculated one from the Materials Project"}, "values": {"filled_shells": {"Yb 5d": {"electrons_per_atom": 2.0, "centre_eV": -5.13, "lower_mark_eV": -11.1, "upper_mark_eV": -1.2}, "Yb 4f": {"electrons_per_atom": 13.5, "centre_eV": -0.58, "lower_mark_eV": -0.9, "upper_mark_eV": -0.3}, "Fe 3d": {"electrons_per_atom": 6.7, "centre_eV": -2.56, "lower_mark_eV": -5.3, "upper_mark_eV": -0.7}, "B 2p": {"electrons_per_atom": 2.5, "centre_eV": -4.56, "lower_mark_eV": -9.4, "upper_mark_eV": -1.8}}, "states_at_the_fermi_level_per_eV_per_atom": 0.33, "mean_states_per_eV_per_atom_in_ranges_from_the_fermi_level": {"−1.5 to 0 eV": 1.78, "−0.3 to 0 eV": 0.87, "0 to 0.3 eV": 0.41, "0 to 1.5 eV": 0.36}, "shares_at_the_fermi_level_percent": {"Yb 4f": 56, "Fe 3d": 24, "B 2p": 14, "Yb 5d": 5, "the rest": 1}, "states_at_the_fermi_level_per_eV_per_atom_of_its_element": {"Yb 5d": 0.098, "Yb 4f": 1.11, "Fe 3d": 0.48, "B 2p": 0.069}}, "ground_state": {"method": "r²SCAN", "program": "our DFT code", "energy_above_hull_meV_per_atom": 0, "magnetic_order": "antiferromagnetic"}, "notes_on_the_results": {"notes": ["Within 1.5 eV of the Fermi level the density of states, per eV and atom and averaged over about 0.1 eV, is highest (5.29) at −0.65 eV. It stays above half of that from −0.78 to −0.38 eV. Within 1.5 eV of the Fermi level it is lowest (0.26) at +0.95 eV.", "The remaining notes are on the crystal's structure and ground state.", "One compound that might be among its lowest competing phases, Yb₂FeB₆ (structure by analogy, space group Pbam, with 36 atoms in its primitive cell), went uncalculated, so the energy above the hull may be too low.", "Spin–orbit coupling takes the ground state's density of states at the Fermi level from 0.33 to 0.55 per eV per atom. So large a change may come from a sharp peak, and is then unreliable."]}, "run_times": {"this_property": ["Our DFT code, r²SCAN single point with density of states (48 atoms, 108 k-points, 660-point k-mesh for the density of states, spin-polarised): 11 min on 16 vCPUs (AMD EPYC)."]}}